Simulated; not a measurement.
{"formula": "Pd12Ag3Au", "space_group": "P4/mmm", "property": "electric field gradients and quadrupole couplings", "method": {"name": "r²SCAN", "program": "our DFT code", "known_error": "These runs use our DFT code's usual PAW data, as the ground state did."}, "notes": ["The gradients are for atoms at rest. Vzz is the tensor's principal value of largest size. A coupling is the size of eQVzz/h, for the isotope's tabulated quadrupole moment Q (Stone, IAEA, INDC(NDS)-0833, 2021). A site's number counts its element's sites in the structure's order.", "Spin–orbit coupling is left out, which can move the gradients at and beside Au. In our tests it moved some heavy elements' by next to nothing, and Bi's in Bi₂Se₃ by over half.", "The gradients are those of the magnetic state, whose order, uneven filling of the orbitals or slight distortion can give a site a gradient or an asymmetry that the structure's symmetry forbids. Where it makes a site's atoms differ, the largest is given. An NQR line leaves out the hyperfine field of that order, which would split it.", "The remaining notes are on the crystal's structure and ground state.", "r²SCAN can give a metal moments that are too large, or that the real one lacks, and can choose the wrong order."], "caution": "Some of these results are doubtful; see the notes after them.", "values": {"sites": {"Pd1": {"Vzz_1e21_V_per_m2": 2.4, "asymmetry": 0.0, "isotope": "105Pd", "quadrupole_coupling_size_MHz": 38.4, "highest_NQR_line_MHz": 11.5}, "Pd2": {"Vzz_1e21_V_per_m2": 2.96, "asymmetry": 0.0, "isotope": "105Pd", "quadrupole_coupling_size_MHz": 47.2, "highest_NQR_line_MHz": 14.2}, "Pd3": {"Vzz_1e21_V_per_m2": 2.38, "asymmetry": 0.0, "isotope": "105Pd", "quadrupole_coupling_size_MHz": 37.9, "highest_NQR_line_MHz": 11.4}, "Pd4": {"Vzz_1e21_V_per_m2": 2.38, "asymmetry": 0.06, "isotope": "105Pd", "quadrupole_coupling_size_MHz": 37.9, "highest_NQR_line_MHz": 11.4}, "Pd5": {"Vzz_1e21_V_per_m2": 2.7, "asymmetry": 0.03, "isotope": "105Pd", "quadrupole_coupling_size_MHz": 43.1, "highest_NQR_line_MHz": 12.9}, "Ag1": {"Vzz_1e21_V_per_m2": -0.01}, "Ag2": {"Vzz_1e21_V_per_m2": 0.09, "asymmetry": 0.0}, "Au": {"Vzz_1e21_V_per_m2": -0.29, "asymmetry": 0.0, "Vzz_axis": "along c", "isotope": "197Au", "quadrupole_coupling_size_MHz": 3.9, "highest_NQR_line_MHz": 1.95}}}, "structure": {"cell": {"a": 3.956, "c": 15.824}, "sites": [["Pd", "1a", 0, 0, 0], ["Pd", "1b", 0, 0, 0.5], ["Pd", "2g", 0, 0, 0.2495], ["Pd", "4i", 0, 0.5, 0.1248], ["Pd", "4i", 0, 0.5, 0.3744], ["Ag", "1c", 0.5, 0.5, 0], ["Ag", "2h", 0.5, 0.5, 0.2495], ["Au", "1d", 0.5, 0.5, 0.5]], "relaxed_in": "r²SCAN", "starting_structure": "a calculated one from the Alexandria database"}, "ground_state": {"method": "r²SCAN", "program": "our DFT code", "energy_above_hull_meV_per_atom": 10, "magnetic_order": "ferromagnetic"}, "notes_on_the_results": {"notes": ["By Löwdin's projections in our DFT code, Au's d orbitals hold 9.72 electrons, and dxy + dx²−y² − (dxz + dyz)/2 − dz² is 0.00, with z along the axis of Vzz. These counts move charge from anions to cations, so they compare only between sites with like neighbours, and to about 0.03 electron. A positive imbalance makes Vzz more positive, but uneven p orbitals, which aren't counted, often outweigh it.", "The gradient at Pd1, Pd2, Pd3, Pd4 and Pd5 is what is left of large parts that cancel. In our repeats of gradients over 0.3 × 10²¹ V/m² that passed our other checks, our DFT code's and VASP's sizes differed by over a quarter at 3 of 36 sites of Pd.", "The gradient at Au is less sure than the known error says. Those of linear gold(I) were 11 to 38% too small, and those of square-planar gold(III) up to 1.9 mm/s off, most of all where the measured one is near zero.", "At Pd1, Pd2, Pd3, Pd4, Pd5, Ag1 and Ag2, a coarser mesh of k-points may change the gradient by up to a quarter, or by 0.04 × 10²¹ V/m² where it is small.", "At Ag1 the asymmetry comes out as 0.00. Only Vzz is given as a value, and it shows only that the gradient is near zero, since in a metal so small a one may be mostly the k-mesh's noise."]}, "run_times": {"this_property": ["Our DFT code, r²SCAN single point with electric field gradients (16 atoms, 768 k-points, spin-polarised): 56 s on 16 vCPUs (Intel Xeon).", "Our DFT code, r²SCAN single point with electric field gradients on a coarser k-mesh as a check (16 atoms, 392 k-points, spin-polarised): 3.2 min on 4 vCPUs (Intel Xeon).", "Our DFT code, r²SCAN single point (16 atoms, 864 k-points, spin-polarised): 1.7 min on 16 vCPUs (AMD EPYC).", "Together these used 55 vCPU-minutes."]}}